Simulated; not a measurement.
{"title": "AsH₃(g) → AsH₂* + H*, at two bonded surface atoms (bare Ga and bare As) on Al₀.₅Ga₀.₅As(110)", "sort": "dissociative adsorption", "process": "epitaxy on Al₀.₅Ga₀.₅As from the vapour, or its doping, pretreatment or contamination", "equation": "AsH₃(g) → AsH₂* + H*", "surface": "Al₀.₅Ga₀.₅As(110): unreconstructed, and the face of cleavage rather than the usual one of growth. It is clean. The site is two bonded surface atoms (Ga and As), which are bare. In the equation, * marks a group on the surface.", "molecules": ["arsine"], "series": [{"series": "dissociative adsorption, as the crystal changes (reaction: AsH₃(g) → AsH₂* + H*; face: (110); cover of the other sites: none; site: two bonded surface atoms)", "what_changes": "the crystal", "here": "Al₀.₅Ga₀.₅As, at two bonded surface atoms (bare Ga and bare As)"}, {"series": "dissociative adsorption, as the reaction changes (crystal: Al₀.₅Ga₀.₅As; face: (110); cover of the other sites: none; at two bonded surface atoms (bare Ga and bare As))", "what_changes": "the reaction", "here": "AsH₃(g) → AsH₂* + H*"}], "method": {"slab": "The slab has 5 atomic layers, and was built at the weighted mean of the r²SCAN+rVV10 lattice constants of GaAs and AlAs. Its atoms are in one fixed random arrangement, apart from the site's, and other arrangements would give other values. Its lowest layer is held, as is the underside's ending of H. The top's reconstruction and cover were chosen, and weren't tested against others. For this record DFT relaxed all but the 24 held atoms of the slab's 72 (Al₁₄Ga₁₆As₃₀H₁₂), in a periodic cell of 12.00 by 11.31 Å at 90° (1.36 nm²) that is 25 Å high.", "dft": "Plane-wave PAW DFT in our DFT code, with a cutoff of 510 eV (around which the plane waves fade out), a 2×2 mesh of k-points shifted from Γ by 0.5 and 0.5 of a step, Gaussian smearing of 0.02 eV and a dipole correction. Each gas is one molecule in a box, at the same cutoff. Structures were converged on r²SCAN+rVV10's own forces, to 0.03 eV/Å unless a doubt says otherwise, by our optimiser, in which a learned potential only chooses the next point. Each energy is then a single point with a search for lower electronic states, magnetic ones included. The values in HSE06-D3(BJ), rev-vdW-DF2, RPBE and ωB97M-V are such single points on r²SCAN+rVV10's structures, and not those methods' own minima or saddles. RPBE has no dispersion term, so can put a state that dispersion binds, as it does a large adsorbed molecule, far too high.", "search": "Paths were searched with the potential PET-MAD (PET-MAD-S 1.6, learned from r²SCAN without spin), with D3(BJ) added. From 2 choices of reacting atoms it relaxed 100 poses with the bonds half made, tried to climb from 14 of them to saddles, and drove the bonds from 10 other starts, and found 14 paths, repeats included. The choices were of these sorts: AsH₂ goes to the Ga atom and H to the As atom; AsH₂ goes to the As atom and H to the Ga atom. 4 of the lowest paths were then tried in DFT. The record gives one that runs downhill from the gas if there is one, and otherwise the lowest, preferring those without side reactions. Each saddle has a negative curvature in DFT, and was followed down on both sides. A lower path, or another reaction altogether, may exist. Any barrier between the gas and the path's start wasn't searched for in DFT.", "zero_point_terms": "They are harmonic, from the vibrations of 10 atoms at and around the reacting bonds, with all the others held. Each is for r²SCAN+rVV10's own states, and needn't suit a method whose value is between others.", "warnings": "The optimiser's points go through the program's interface for dynamics, which can warn of a trajectory's energy whenever the search jumps to an unrelated structure. A real change of electronic state at a given structure shows against its single point, and is then listed as a doubt."}, "known_errors": ["This sort of step missed our check against measurements. Against 3 measured activation energies of hydrides' and HCl's sticking on Si(001) and Ge(001), with zero-point terms added and the lowest of our mechanisms for each, r²SCAN+rVV10 was off by 0.33 eV on average (98% of their mean size), and too low in each. On the same structures the error was 0.26 eV (77%) in HSE06-D3(BJ), 0.21 eV (62%) in rev-vdW-DF2, 0.19 eV (57%) in RPBE. An apparent activation energy of sticking is only a rough measure of the saddle's energy from the gas.", "In 94 random steps of this kind, a second search with two to four times the tries found a path more than 0.1 eV lower, or one with no barrier, in 6, where barriers averaged 1.0 eV. Six slower ones hadn't ended, and neither search can find a mechanism that wasn't among its routes.", "On our structures, mostly of non-metals, VASP's single points repeated 133 of r²SCAN+rVV10's barriers to 0.008 eV on average (1% of their mean size), and 159 reaction energies to 0.012 eV (1%). A finer k-mesh moved such values by under 0.01 eV on average (under 1%), and by 0.17 eV at most.", "Energies are electronic ones, extrapolated to no smearing, with no zero-point, thermal or entropy terms and no spin–orbit coupling. They hold for this slab and coverage, and the slab's size wasn't varied for this case."], "reacting_bonds": {"site_and_mechanism": "AsH₂ goes to the Ga atom and H to the As atom", "bonds_to_form": ["As73–Ga5", "H74–As2"], "bonds_to_break": ["As73–H74"]}, "outcome": "One saddle was found on the path.", "values": [{"quantity": "barrier", "definition": "The energy of the saddle less that of the path's start.", "eV": {"r²SCAN+rVV10": 1.21, "HSE06-D3(BJ)": 1.26, "rev-vdW-DF2": 1.17, "RPBE": 1.19, "ωB97M-V": 1.54}, "agreement": "The slab's 4 methods with dispersion span 0.37 eV, or 31% of r²SCAN+rVV10's value.", "zero_point_term_to_add_eV": {"r²SCAN+rVV10": -0.1}}, {"quantity": "saddle's energy from the gas", "definition": "The energy of the saddle less that of the reactants apart. It's negative where the saddle lies below the gas's level.", "eV": {"r²SCAN+rVV10": 0.54, "HSE06-D3(BJ)": 0.41, "rev-vdW-DF2": 0.66, "RPBE": 1.14, "ωB97M-V": 0.86}, "agreement": "The slab's 4 methods with dispersion agree on the sign, and span 0.45 eV, or 83% of r²SCAN+rVV10's value. RPBE, without dispersion, has the same sign as r²SCAN+rVV10.", "zero_point_term_to_add_eV": {"r²SCAN+rVV10": -0.04}}, {"quantity": "reverse barrier", "definition": "The energy of the saddle less that of the path's end.", "eV": {"r²SCAN+rVV10": 1.24, "HSE06-D3(BJ)": 1.3, "rev-vdW-DF2": 1.21, "RPBE": 1.23, "ωB97M-V": 1.57}, "agreement": "The slab's 4 methods with dispersion span 0.36 eV, or 29% of r²SCAN+rVV10's value.", "zero_point_term_to_add_eV": {"r²SCAN+rVV10": -0.08}}, {"quantity": "adsorption energy", "definition": "The energy of the path's start less that of the reactants apart. It's negative where the gas binds, before it reacts. Only places near the reacting sites were searched.", "eV": {"r²SCAN+rVV10": -0.67, "HSE06-D3(BJ)": -0.84, "rev-vdW-DF2": -0.52, "RPBE": -0.05, "ωB97M-V": -0.68}, "agreement": "The slab's 4 methods with dispersion agree on the sign, and span 0.32 eV, or 48% of r²SCAN+rVV10's value. RPBE, without dispersion, has the same sign as r²SCAN+rVV10.", "zero_point_term_to_add_eV": {"r²SCAN+rVV10": 0.06}}, {"quantity": "reaction energy", "definition": "The energy of the path's end less that of the reactants apart. It's negative where the step releases energy. The product is the minimum in which this path ends, and may not be the lowest.", "eV": {"r²SCAN+rVV10": -0.71, "HSE06-D3(BJ)": -0.88, "rev-vdW-DF2": -0.55, "RPBE": -0.09, "ωB97M-V": -0.71}, "agreement": "The slab's 4 methods with dispersion agree on the sign, and span 0.33 eV, or 46% of r²SCAN+rVV10's value. RPBE, without dispersion, has the same sign as r²SCAN+rVV10.", "zero_point_term_to_add_eV": {"r²SCAN+rVV10": 0.04}}], "rate_constants": {"about": "log₁₀ of rates in s⁻¹ over one saddle at one site, by harmonic transition-state theory. Each takes its method's energies, and r²SCAN+rVV10's quantum vibrations of the atoms that the zero-point terms cover, with those under 50 cm⁻¹ raised to that. The spread is that of the methods with dispersion. It isn't the whole error, since tunnelling, other paths, anharmonic motion and the other atoms' entropy are left out. None is given where a barrier is too low for the theory, or from a molecule that the method binds by under 3kT. They haven't been checked against measurements, and aren't rates of growth or etching.", "tables": [{"of": "From the gas over the saddle. It's for a free site and an ideal gas at 1 Torr, and holds while adsorbed molecules mostly desorb again. None is given where they would mostly fill the site.", "rates": [{"celsius": 400, "log10_per_second": {"r²SCAN+rVV10": -1.6, "HSE06-D3(BJ)": -0.7, "rev-vdW-DF2": -2.5, "RPBE": -6.1, "ωB97M-V": -4.0}, "spread_in_decades": 3.3}, {"celsius": 550, "log10_per_second": {"r²SCAN+rVV10": -0.8, "HSE06-D3(BJ)": 0.0, "rev-vdW-DF2": -1.5, "RPBE": -4.5, "ωB97M-V": -2.8}, "spread_in_decades": 2.8}, {"celsius": 700, "log10_per_second": {"r²SCAN+rVV10": -0.2, "HSE06-D3(BJ)": 0.5, "rev-vdW-DF2": -0.8, "RPBE": -3.3, "ωB97M-V": -1.8}, "spread_in_decades": 2.3}]}, {"of": "From the path's start over the saddle. The molecule can desorb instead, so this doesn't rank gases by how readily they react.", "rates": [{"celsius": 400, "log10_per_second": {"r²SCAN+rVV10": 4.1, "HSE06-D3(BJ)": 3.7, "rev-vdW-DF2": 4.3, "RPBE": null, "ωB97M-V": 1.6}, "spread_in_decades": 2.7}, {"celsius": 550, "log10_per_second": {"r²SCAN+rVV10": 5.6, "HSE06-D3(BJ)": 5.3, "rev-vdW-DF2": 5.8, "RPBE": null, "ωB97M-V": 3.6}, "spread_in_decades": 2.2}, {"celsius": 700, "log10_per_second": {"r²SCAN+rVV10": 6.7, "HSE06-D3(BJ)": 6.4, "rev-vdW-DF2": 6.9, "RPBE": null, "ωB97M-V": 5.0}, "spread_in_decades": 1.9}]}, {"of": "Backwards from the path's end over the saddle.", "rates": [{"celsius": 400, "log10_per_second": {"r²SCAN+rVV10": 3.9, "HSE06-D3(BJ)": 3.4, "rev-vdW-DF2": 4.1, "RPBE": 4.0, "ωB97M-V": 1.4}, "spread_in_decades": 2.7}, {"celsius": 550, "log10_per_second": {"r²SCAN+rVV10": 5.5, "HSE06-D3(BJ)": 5.1, "rev-vdW-DF2": 5.7, "RPBE": 5.6, "ωB97M-V": 3.5}, "spread_in_decades": 2.2}, {"celsius": 700, "log10_per_second": {"r²SCAN+rVV10": 6.6, "HSE06-D3(BJ)": 6.3, "rev-vdW-DF2": 6.8, "RPBE": 6.7, "ωB97M-V": 4.9}, "spread_in_decades": 1.9}]}]}, "states": {"about": "All of these are r²SCAN+rVV10's, unless a key names another method. An atom's number is its place in the cell, and a bonded neighbour is any atom within about 1.3 times the sum of the covalent radii, which at a saddle can be a mere contact. Energies count from the surface before the step, with any arriving gas far away. An imaginary wavenumber is from DFT's curvature along a direction that the optimiser's model gave, so its size is a lower limit. Stiff vibrations are the harmonic ones above 1300 cm⁻¹, of the atoms around the reacting bonds alone. A slab's gap and edges are those of the whole thin slab at its k-points, surface states and underside included, so they aren't the material's own. Those points omit Γ, so they can overstate even the slab's gap, and serve only to compare states. Where a molecule has no bound empty level, its LUMO is a state of its box. The dipole is the whole cell's, and is positive where its positive end is on top.", "in_order": [{"state": "the surface before the step", "is": "a minimum", "bonded_neighbours_Å": {"As2": "Ga5 2.42, Ga4 2.42, Ga14 2.47", "Ga5": "As17 2.41, As2 2.42, As3 2.42"}, "bader_charges_e": {"As2": -0.63, "Ga5": 0.68}, "gap_eV": {"r²SCAN+rVV10": 1.78, "HSE06-D3(BJ)": 2.15}, "band_edges_from_the_vacuum_eV": {"r²SCAN+rVV10": {"highest_filled": -5.65, "lowest_empty": -3.87}, "HSE06-D3(BJ)": {"highest_filled": -5.83, "lowest_empty": -3.68}}, "dipole_e_Å": -0.04}, {"state": "the arriving gas", "is": "a molecule of AsH₃", "lengths_Å": {"As73–H74": 1.52}, "stiff_vibrations_per_cm": [2189, 2204, 2204], "bonded_neighbours_Å": {"As73": "H76 1.52, H75 1.52, H74 1.52", "H74": "As73 1.52"}, "bader_charges_e": {"As73": 0.75, "H74": -0.25}, "homo_lumo_gap_eV": {"r²SCAN+rVV10": 6.79, "HSE06-D3(BJ)": 6.85}}, {"state": "the path's start", "is": "a minimum", "energy_eV": -0.67, "lengths_Å": {"As73–Ga5": 2.62, "H74–As2": 3.87, "As73–H74": 1.51}, "stiff_vibrations_per_cm": [2225, 2250, 2272], "bonded_neighbours_Å": {"As2": "Ga4 2.41, Ga5 2.45, Ga14 2.46", "Ga5": "As17 2.43, As2 2.45, As3 2.45, As73 2.62", "As73": "H76 1.50, H75 1.50, H74 1.51, Ga5 2.62", "H74": "As73 1.51"}, "bader_charges_e": {"As2": -0.66, "Ga5": 0.71, "As73": 0.74, "H74": -0.21, "sum over the atoms from the gas": 0.13}, "gap_eV": {"r²SCAN+rVV10": 1.83, "HSE06-D3(BJ)": 2.2}, "dipole_e_Å": 0.33}, {"state": "the saddle", "is": "a saddle", "energy_eV": 0.54, "lengths_Å": {"As73–Ga5": 2.47, "H74–As2": 1.77, "As73–H74": 1.87}, "angles_deg": {"H74–As73–Ga5": 77, "As73–H74–As2": 120}, "imaginary_wavenumber_per_cm": 826, "stiff_vibrations_per_cm": [2146, 2222], "bonded_neighbours_Å": {"As2": "H74 1.77, Ga4 2.41, Ga14 2.46, Ga5 2.50", "Ga5": "As17 2.41, As3 2.45, As73 2.47, As2 2.50", "As73": "H75 1.51, H76 1.52, H74 1.87, Ga5 2.47", "H74": "As2 1.77, As73 1.87"}, "bader_charges_e": {"As2": -0.62, "Ga5": 0.72, "As73": 0.31, "H74": 0.01, "sum over the atoms from the gas": -0.1}, "gap_eV": {"r²SCAN+rVV10": 1.84, "HSE06-D3(BJ)": 2.21}, "dipole_e_Å": 0.1}, {"state": "the path's end", "is": "a minimum", "energy_eV": -0.71, "lengths_Å": {"As73–Ga5": 2.43, "H74–As2": 1.51, "As73–H74": 4.1}, "stiff_vibrations_per_cm": [2160, 2175, 2183], "bonded_neighbours_Å": {"As2": "H74 1.51, Ga4 2.43, Ga14 2.46, Ga5 2.56", "Ga5": "As73 2.43, As3 2.45, As17 2.48, As2 2.56", "As73": "H75 1.52, H76 1.52, Ga5 2.43", "H74": "As2 1.51"}, "bader_charges_e": {"As2": -0.3, "Ga5": 0.72, "As73": 0.26, "H74": -0.21, "sum over the atoms from the gas": -0.43}, "gap_eV": {"r²SCAN+rVV10": 1.84, "HSE06-D3(BJ)": 2.22}, "dipole_e_Å": -0.12}]}, "structures": {"about": "Positions in Å of the reacting groups and the atoms that hold them, with the vacuum along +z. The slab is periodic in its plane, so two bonded atoms may be printed a cell apart. The minima and saddles are r²SCAN+rVV10's.", "the path's start": "As2 4.01 1.16 15.51; As3 8.02 1.16 15.49; Ga4 2.02 2.35 14.84; Ga5 6.01 2.49 15.02; Ga14 3.99 -0.04 13.36; As17 6.01 4.17 13.27; As73 6.18 3.84 17.26; H74 5.77 2.99 18.43; H75 5.42 5.09 17.62; H76 7.54 4.23 17.76", "the saddle": "As2 4.02 1.28 15.27; As3 8.01 1.18 15.50; Ga4 1.94 2.40 14.80; Ga5 6.10 2.66 15.12; Ga14 4.00 -0.17 13.28; As17 6.02 4.21 13.27; As73 5.36 3.16 17.42; H74 4.36 1.63 16.98; H75 4.37 4.30 17.39; H76 6.28 3.67 18.51", "the path's end": "As2 4.04 1.43 15.14; As3 8.04 1.12 15.52; Ga4 1.85 2.42 14.81; Ga5 6.21 2.75 15.42; Ga14 4.00 -0.11 13.22; As17 6.02 4.13 13.36; As73 5.99 3.68 17.65; H74 3.82 0.48 16.29; H75 5.27 4.93 17.17; H76 7.35 4.36 17.54"}, "run_times": ["relaxations with the learned potential PET-MAD and D3(BJ) (72 atoms): 28 s on 8 vCPUs (Intel Xeon).", "search for the step's paths with the learned potential PET-MAD and D3(BJ) (76 atoms): 1,896 s on 16 vCPUs (AMD EPYC).", "r²SCAN+rVV10 relaxation in our DFT code, with the learned potential PET-MAD choosing the steps, 3 runs (72 to 76 atoms): 56 to 163 s each on 16 vCPUs (AMD EPYC, Intel Xeon).", "r²SCAN+rVV10 single point in our DFT code, with a search for lower electronic states, 6 runs (72 to 76 atoms): 127 to 338 s each on 16 vCPUs (AMD EPYC, Intel Xeon).", "r²SCAN+rVV10 relaxation of a molecule in our DFT code, with the learned potential PET-MAD choosing the steps (4 atoms): 14 s on 8 vCPUs (AMD EPYC).", "r²SCAN+rVV10 single point of a molecule in our DFT code, with a search for lower electronic states (4 atoms): 15 s on 8 vCPUs (AMD EPYC).", "r²SCAN+rVV10 search for saddles and their ends in our DFT code, with the learned potential PET-MAD choosing the steps (76 atoms): 1,263 s on 16 vCPUs (AMD EPYC).", "rev-vdW-DF2 single point of a molecule in our DFT code, with a search for lower electronic states (4 atoms): 11 s on 8 vCPUs (AMD EPYC).", "RPBE single point of a molecule in our DFT code, with a search for lower electronic states (4 atoms): 7 s on 8 vCPUs (AMD EPYC).", "HSE06-D3(BJ) single point of a molecule in our DFT code, with a search for lower electronic states (4 atoms): 12 s on 8 vCPUs (AMD EPYC).", "ωB97M-V single point of a molecule in our DFT code, with a search for lower electronic states (4 atoms): 36 s on 8 vCPUs (AMD EPYC).", "rev-vdW-DF2 single point in our DFT code, with a search for lower electronic states (72 atoms): 86 s on 16 vCPUs (Intel Xeon).", "RPBE single point in our DFT code, with a search for lower electronic states (72 atoms): 220 s on 16 vCPUs (Intel Xeon).", "HSE06-D3(BJ) single point in our DFT code, with a search for lower electronic states (72 atoms): 20 s on one H100.", "ωB97M-V single point in our DFT code, with a search for lower electronic states (72 atoms): 51 s on one H100.", "rev-vdW-DF2 single points on 3 structures in our DFT code, with a search for lower electronic states (76 atoms): 450 s on 16 vCPUs (Intel Xeon).", "RPBE single points on 3 structures in our DFT code, with a search for lower electronic states (76 atoms): 477 s on 16 vCPUs (Intel Xeon).", "HSE06-D3(BJ) single points on 3 structures in our DFT code, with a search for lower electronic states (76 atoms): 77 s on one H100.", "ωB97M-V single points on 3 structures in our DFT code, with a search for lower electronic states (76 atoms): 154 s on one H100.", "r²SCAN+rVV10 force constants by finite differences in our DFT code, 4 runs (72 to 76 atoms): 778 to 2,278 s each on 16 vCPUs (AMD EPYC, Intel Xeon).", "r²SCAN+rVV10 force constants by finite differences in our DFT code (4 atoms): 38 s on 8 vCPUs (AMD EPYC)."]}